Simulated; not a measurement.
{"property": "core-level binding energies and their shifts (XPS)", "surface": "bare Al(111)", "species": "C2H4 (ethylene), adsorbed whole. 2 of its C are each bonded to 1 Al of the surface.", "structure_from": "r²SCAN+rVV10 in our DFT code relaxed it, after a search with a learned potential. It's the lowest structure found in which the adsorbate stays whole, and its reactions, which may lead lower, weren't searched for. In that functional it lies at -0.44 eV from the clean slab and the free adsorbate.", "series": ["Core levels after adsorption of C2H4 on the close-packed faces of bare metals, changing the metal"], "slab": "The slab was cut from the bulk crystal, with 4 atomic layers. The lowest 2 are held at the bulk's places. Here its cell has 64 Al, 2 C and 4 H in all, on 1.10 nm², which makes 0.91 of the added species per nm².", "definition": "A binding energy is the energy that takes one electron out of that atom's core shell, with the other electrons relaxed and the nuclei held, as in the main line of an X-ray photoelectron spectrum (XPS). It counts from the Fermi level. For a shift from a gas, the clean face's work function is added. A shift is this line less the other, so that a positive one is a higher binding energy. Its initial-state part is the change in the depth of the shell's Kohn–Sham level without a hole, and its final-state part is the rest, which is negative where the hole is better screened. Satellites, multiplets and vibrations are left out.", "method": "Plane-wave PAW DFT in VASP 6.6.1, in r²SCAN, RPBE and PBEsol, all on that one structure, with a cutoff of 450 eV, real-space projectors, Gaussian smearing of 0.15 eV, a Γ-centred 3×3 mesh, and the Coulomb kernel cut off across the vacuum. The PAW files are Al_GW, C and H. Each energy is the difference of two self-consistent total energies, with and without the hole (ΔSCF). The hole is spherical and has no spin, and the rest of the core is frozen. The runs have no spin. The electron goes to the Fermi level. Our own classical correction, for a charge and its mirror image with the calculated dipole, takes out the repulsion of the hole's periodic images. Charges are Bader's, from critic2, and count the hole's own. They're only a rough guide to a shift, since a hole makes its atom's basin swell, and the border between two atoms of one element moves easily. So a species' gain of Bader electrons overstates what the hole draws from the slab, most of all where its atom is bonded to the surface. A bond here is a distance within about 0.4 Å of the sum of two covalent radii.", "scale": "The calculation gives only differences, so each functional is made to match one measured line of each element, which no shift depends on: C 1s at 290.84 eV in CH4 gas (as given by Wang and Chong, 2025); Al 2p3/2 at 72.7 eV from the Fermi level in aluminium (as given by Preobrajenski et al., 2021).", "known_errors": "Our lab check was on faces of metals, clean and with atoms or small molecules. r²SCAN missed 19 measured shifts of the substrate's own top atoms by 0.07 eV on average, or 20% of their mean size (RPBE by 0.06 eV and PBEsol by 0.06 eV), and by 0.1 at most, and had the right sign in 15 of the 15 of 0.2 eV or more. It missed 34 binding energies by 0.20 eV on average, or 0.05% (RPBE by 0.26 eV and PBEsol by 0.27 eV), and by 0.7 at most. In a change of those from one species or surface to another it missed by 0.29 eV, or 23% of the changes' mean size. That met our own marks. It had no case like this one, with such a species on this sort of substrate, so these values' errors may be larger. On the molecules by which we chose the PAW files, r²SCAN's shifts differed on average from those of all-electron PySCF, whose whole core relaxes, by 0.05 eV for C (1%; 10 molecules; 0.03 eV in the final-state part alone) and 0.15 eV for Al (6%; 6 molecules; 0.09 eV in the final-state part alone). In tests on Al, Cu or Ru, a line moved by 0.02 eV on average and 0.07 at most with the holes twice as far apart, at the same coverage (6 holes, in PBEsol); by 0.01 eV on average and 0.02 at most with a finer k-mesh (6 holes, in PBEsol); by 0.04 eV on average and 0.14 at most with a cutoff of 600 eV and exact projectors (6 holes, in r²SCAN). At the top of a tall species the holes' distance moved one by 0.11 eV. No thicker slab of a metal was tested. No shift of a surface species from a free molecule was checked against measurements, and such a one also has the error of the face's vacuum level. The lines are for this coverage, and include the field of the species in the other cells. In three PBEsol tests outside metals, a quarter of the coverage moved a line by 0.14 to 0.37 eV, or 14 to 27% of the species' change to the vacuum level. A line also depends on its structure: bonds 0.02 Å shorter moved one molecule's Hf 4f by 0.22 eV.", "substrate": {"about": "Its own lines are of a hole in a supercell of 64 atoms of the bulk crystal, at the slab's calculated lattice. The scales' crystals have lattices of their own, so even a pure metal's line can differ a little from the one that sets its scale.", "binding_energy_eV": {"Al 2p3/2": {"r²SCAN": 72.65, "RPBE": 72.64, "PBEsol": 72.64}}, "clean_face's_work_function_eV": {"r²SCAN": 4.07, "RPBE": 3.97, "PBEsol": 4.1}, "work_function_with_the_species_in_r²SCAN_eV": 4.11}, "lines": [{"line": "C 1s", "atom": "C1", "which_is": "C in C2H4, bonded to 2 H and C, and to Al of the surface", "atoms_like_it_with_itself": 2, "bond_lengths_ang": {"H": [1.09, 1.09], "C": [1.53], "surface Al": [2.04]}, "height_over_the_clean_face's_outermost_heavy_atom_ang": 2.3, "binding_energy_eV": {"r²SCAN": 283.01, "RPBE": 283.11, "PBEsol": 283.24}, "shifts": [{"from": "free C2H4's C bonded to 2 H and C", "eV": {"r²SCAN": -3.76, "RPBE": -3.74, "PBEsol": -3.59}, "initial-state_part_in_r²SCAN_eV": -0.37, "final-state_part_in_r²SCAN_eV": -3.39}], "in_r²SCAN": {"bader_charge_without_and_with_the_hole_e": [-0.65, -1.31], "species'_gain_of_bader_electrons_with_the_hole": 0.53, "correction_for_the_hole's_images_already_included_eV": -0.02}}, {"line": "Al 2p3/2", "atom": "Al2", "which_is": "surface Al bonded to 7 Al, and to C of the species", "atoms_like_it_with_itself": 2, "bond_lengths_ang": {"Al": "2.79 to 3.01", "species C": [2.04]}, "height_over_the_clean_face's_outermost_heavy_atom_ang": 0.4, "binding_energy_eV": {"r²SCAN": 72.46, "RPBE": 72.52, "PBEsol": 72.53}, "shifts": [{"from": "the substrate's own line", "eV": {"r²SCAN": -0.19, "RPBE": -0.13, "PBEsol": -0.11}, "initial-state_part_in_r²SCAN_eV": -0.28, "final-state_part_in_r²SCAN_eV": 0.09}], "in_r²SCAN": {"bader_charge_without_and_with_the_hole_e": [0.86, -0.43], "correction_for_the_hole's_images_already_included_eV": 0.0}}], "agreement_of_the_functionals": {"shifts_whose_sign_they_agree_on": 2, "shifts_whose_sign_they_disagree_on": 0, "their_mean_span": "0.12 eV, or 6% of the shifts' mean size"}, "clean_face's_top_atoms'_binding_energies_in_r²SCAN_eV": ["Al bonded to 9 Al, 0.0 Å deep: 72.58", "Al bonded to 12 Al, 2.3 Å deep: 72.63"], "structure": {"about": "In Å, with z along the outward normal. The atoms with lines are numbered, and the rest of the species and the slab's nearest atoms follow.", "cell_ang": [[11.281, 0.0, 0.0], [-5.641, 9.77, 0.0], [0.0, 0.0, 20.0]], "atoms": ["C1 0.00 0.00 0.00", "Al2 -0.70 0.02 -1.92", "C 1.53 0.00 0.00", "H -0.42 0.86 0.52", "H -0.41 -0.90 0.48", "H 1.95 -0.88 0.49", "H 1.94 0.88 0.50", "Al 2.25 0.01 -1.92", "Al -3.47 0.00 -2.26", "Al -2.06 -2.44 -2.31", "Al -2.06 2.48 -2.29", "Al 0.78 -2.46 -2.37", "Al 0.77 2.52 -2.32", "Al 0.78 0.75 -4.43", "Al -2.01 0.81 -4.56", "Al -0.63 -1.60 -4.58"]}, "run_times": ["the ground state of a slab in VASP, in PBEsol and then RPBE and then r²SCAN (70 atoms): 295 s on 16 vCPUs (AMD EPYC).", "a core hole of a slab in VASP, in PBEsol and then RPBE and then r²SCAN, 2 runs (70 atoms): 324 to 349 s each on 16 vCPUs (Intel Xeon)."]}